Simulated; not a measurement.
{"formula": "Ca4ZrN4", "space_group": "P-1", "property": "surface energy and band edges", "of": {"face": "(1 3 3)", "termination": "CaN (out of Ca4ZrN4), with Ca3ZrN3 (out of Ca4ZrN4) at 1.73 Å and Ca4ZrN4 at 3.47 Å beneath it as cut"}, "method": {"name": "r²SCAN on a slab", "program": "dft"}, "notes": ["The cut isn't flat, but goes round some atoms.", "The cut breaks 17.1 Ca–N (2.37 to 2.53 Å) bonds per nm², for the two new faces together.", "The slab is bare and stoichiometric. A learned potential (PET-OMat) chose its cut and starting positions, from which r²SCAN relaxed it, with its middle held.", "The remaining notes are on the crystal's structure and ground state.", "The gap in r²SCAN is typically 20 to 30% too narrow, by our tests."], "caution": "Some of these results are doubtful; see the notes after them.", "structure": {"cell": {"a": 6.119, "b": 6.119, "c": 9.286, "alpha": 84.52, "beta": 70.74, "gamma": 68.5}, "sites": [["Ca", "2i", 0.0379, 0.248, 0.4049], ["Ca", "2i", 0.2624, 0.2439, 0.9936], ["Ca", "2i", 0.3137, 0.7291, 0.8049], ["Ca", "2i", 0.4498, 0.263, 0.5743], ["Zr", "2i", 0.1074, 0.7202, 0.2348], ["N", "2i", 0.0761, 0.4883, 0.8019], ["N", "2i", 0.1853, 0.0139, 0.6154], ["N", "2i", 0.303, 0.5138, 0.3792], ["N", "2i", 0.3106, 0.8439, 0.0432]], "relaxed_in": "r²SCAN", "starting_structure": "a calculated one from the Materials Project", "slab": {"atoms": 162, "thickness_A": 15.7, "surface_cell": {"a": 10.62, "b": 17.09, "gamma": 75.0}}}, "values": {"surface_energy_J_per_m2": null, "ionisation_energy_eV": null, "electron_affinity_eV": null}, "ground_state": {"method": "r²SCAN", "program": "dft", "energy_above_hull_meV_per_atom": 0, "magnetic_order": "none"}, "notes_on_the_results": {"notes": ["More than 3.5 Å below the face, neighbouring atoms move 0.6 Å against each other as the slab relaxes, so it may no longer be a piece of this crystal. So its figures are unreliable, and none is given as a value."], "on_the_method": {"known_error": "None applies, since it gives no value."}}, "run_times": {"this_property": ["The learned potential PET-OMat, first guess at the structure, which DFT may not use (18 atoms): 9 s on 4 vCPUs (AMD EPYC).", "The learned potential PET-OMat, screening and relaxations of candidate slabs, 3 runs (at most 128 atoms): from 90 s (1 face) to 14 min (19 faces) on 16 vCPUs (AMD EPYC), summing to 18 min.", "r²SCAN relaxation in a fixed cell (54 atoms, 6 k-points, cell with vacuum, 6 steps): 32 s on 16 vCPUs (AMD EPYC).", "r²SCAN single point, 2 runs: 16 s (18 atoms, 40 k-points) and 42 s (54 atoms, 8 k-points, cell with vacuum) on 4 vCPUs.", "r²SCAN relaxation in a fixed cell, 10 runs (cell with vacuum): from 53 s (108 atoms, 2 k-points, 6 steps) to 10 min (162 atoms, 12 k-points, 8 steps) on 16 vCPUs (AMD EPYC), summing to 30 min.", "r²SCAN single point, 16 runs: from 13 s (18 atoms, 120 k-points) to 9.1 min (162 atoms, 24 k-points, cell with vacuum) on 16 vCPUs (AMD EPYC), summing to 29 min.", "r²SCAN single point with band energies, 5 runs (cell with vacuum): from 92 s (90 atoms, 8 k-points, bands at 17 k-points) to 12 min (162 atoms, 24 k-points, bands at 14 k-points) on 16 vCPUs (AMD EPYC), summing to 30 min.", "r²SCAN single point with band energies, 2 runs (18 atoms, bands at 1 k-point): 12 s (24 k-points) and 14 s (32 k-points) on 4 vCPUs (AMD EPYC).", "HSE06 single point (18 atoms, 32 k-points): 21 s on 16 vCPUs (AMD EPYC).", "HSE06 single point, 4 runs (cell with vacuum): from 63 s (54 atoms, 4 k-points) to 12 min (108 atoms, 4 k-points) on 16 vCPUs (AMD EPYC), summing to 20 min.", "Together these used 34 vCPU-hours.", "These runs were for 5 cuts of its faces together."]}}